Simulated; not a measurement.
{"formula": "Sc2GaGe2", "space_group": "Immm", "property": "relaxed structure and formation energy", "method": {"name": "r²SCAN", "program": "dft", "known_error": "On alloys and other crystals with few anions or none in our tests, it missed measured formation enthalpies by 0.05 eV per atom and volumes by 1.5% on average. Its competing phases and elements may have used any of our builds. Put on one zero, their energies agreed within 0.13 meV per atom in nine of ten, but about one magnetic run in fifty ended in another state."}, "notes": ["A learned potential took the relaxation's first steps, and DFT finished it. No distortion of lower symmetry was looked for, except any that an order of spins or orbitals brings, so the crystal may be unstable against one.", "The hull is built from a list of measured and predicted phases of these elements, in the same method. Most of those were relaxed by a learned potential and then loosely by DFT, which in a few left the potential's cell as it was.", "In our tests the cohesive energies of 22 transition metals missed by 0.4 eV per atom on average, and a compound carries its elements' errors in proportion.", "The states at the Fermi level are averaged over about 0.1 eV.", "The formation energy is relative to hcp Sc (ferromagnetic in r²SCAN, unlike the real metal; the moments lower that metal by about 40 meV per Sc atom), α-Ga and diamond Ge.", "Our list of phases has no other structure of this formula, so none was compared."], "values": {"formation_energy_eV_per_atom": -0.69, "energy_above_hull_meV_per_atom": 43, "cohesive_energy_eV_per_atom": 4.42, "band_gap_eV": 0.0, "states_at_fermi_level_per_eV_per_atom": 0.44, "unenhanced_sommerfeld_coefficient_mJ_per_K2_per_mol_of_atoms": 1.05, "density_g_per_cm3": 5.45, "volume_Å3_per_atom": 18.57, "magnetic_order": "none", "dimensions_of_bonding": 3, "is_polar": false, "nearest_neighbours_Å": {"Ge–Ge": 2.49, "Ga–Ge": 2.61, "Sc–Ge": 2.86}, "neighbours": {"Sc": "6 Ge (2 at 2.86 and 4 at 2.89 Å), 4 Ga (2 at 2.99 and 2 at 3.45 Å) and 5 Sc (1 at 3.47 and 4 at 3.60 Å)", "Ga": "4 Ge at 2.61 Å and 8 Sc (4 at 2.99 and 4 at 3.45 Å)", "Ge": "1 Ge at 2.49 Å, 2 Ga at 2.61 Å and 6 Sc (2 at 2.86 and 4 at 2.89 Å)"}, "shortest_distances_of_other_pairs_Å": {"Ga–Ga": 3.89}, "lowest_mixture_of_other_formulas": [{"formula": "ScGe", "space_group": "Cmcm", "share_of_atoms": 0.667, "formation_energy_eV_per_atom": -0.895, "structure_is_from": "the Materials Project"}, {"formula": "ScGa3", "space_group": "Pm-3m", "share_of_atoms": 0.267, "formation_energy_eV_per_atom": -0.513, "structure_is_from": "the Materials Project"}, {"formula": "Ge", "share_of_atoms": 0.067}], "energy_above_that_mixture_meV_per_atom": 43}, "structure": {"cell": {"a": 3.892, "b": 5.958, "c": 8.01}, "sites": [["Sc", "4i", 0, 0, 0.2835], ["Ga", "2b", 0, 0.5, 0.5], ["Ge", "4g", 0, 0.2911, 0]], "relaxed_in": "r²SCAN", "before_relaxation": {"source": "a calculated one from the Alexandria database", "space_group": "Immm", "cell": {"a": 3.891, "b": 6.072, "c": 8.015}, "sites": [["Sc", "4i", 0, 0, 0.2823], ["Ga", "2b", 0, 0.5, 0.5], ["Ge", "4g", 0, 0.2915, 0]]}}, "notes_on_the_results": {"notes": ["No lower state came from starting with parallel or opposed spins."]}, "run_times": {"relaxation_and_ground_state": ["The learned potential PET-MAD, first guess at the structure, which DFT may not use (5 atoms): 13 s on 4 vCPUs (AMD EPYC).", "r²SCAN single point, 9 runs: from 5 s (5 atoms, 96 k-points, spin-polarised) to 15 s (10 atoms, 180 k-points, spin-polarised, light settings) on 4 vCPUs (AMD EPYC), summing to 93 s.", "r²SCAN single point, 2 runs (10 atoms, 180 k-points, spin-polarised, light settings): 8 s each on 16 vCPUs (AMD EPYC).", "r²SCAN relaxation (5 atoms, 500 k-points, 6 steps): 14 s on 4 vCPUs (AMD EPYC).", "r²SCAN single point with band energies (5 atoms, 576 k-points, bands at 356 k-points): 15 s on 4 vCPUs (AMD EPYC).", "Together these used 13 vCPU-minutes."]}}